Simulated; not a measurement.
{"formula": "Sc4NSe2S", "space_group": "P2/m", "property": "relaxed structure and formation energy", "method": {"name": "r²SCAN", "program": "dft", "known_error": "On compounds other than oxides and halides in our tests, it missed measured formation enthalpies by 0.06 eV per atom and volumes by 1.6% on average. Its competing phases and elements may have used any of our builds. Put on one zero, their energies agreed within 0.13 meV per atom in nine of ten, but about one magnetic run in fifty ended in another state."}, "notes": ["A learned potential took the relaxation's first steps, and DFT finished it. No distortion of lower symmetry was looked for, except any that an order of spins or orbitals brings, so the crystal may be unstable against one.", "The hull is built from a list of measured and predicted phases of these elements, in the same method. Most of those were relaxed by a learned potential and then loosely by DFT, which in a few left the potential's cell as it was.", "In our tests the cohesive energies of 22 transition metals missed by 0.4 eV per atom on average, and a compound carries its elements' errors in proportion.", "The states at the Fermi level are averaged over about 0.1 eV.", "A label such as Sc1 counts that element's sites, in the structure's order.", "Our list of phases has no other structure of this formula, so none was compared."], "values": {"formation_energy_eV_per_atom": -1.911, "energy_above_hull_meV_per_atom": 101, "cohesive_energy_eV_per_atom": 5.53, "band_gap_eV": 0.0, "states_at_fermi_level_per_eV_per_atom": 0.39, "unenhanced_sommerfeld_coefficient_mJ_per_K2_per_mol_of_atoms": 0.92, "density_g_per_cm3": 4.6, "volume_Å3_per_atom": 17.3, "magnetic_order": "none", "dimensions_of_bonding": 3, "is_polar": false, "nearest_neighbours_Å": {"Sc–N": 2.26, "Sc–S": 2.54, "Sc–Se": 2.67}, "neighbours": {"Sc1": "1 N at 2.26 Å, 2 S at 2.54 Å, 3 Se (2 at 2.68 and 1 at 2.93 Å) and 7 Sc at 3.22 to 3.59 Å [ScNS₂Se₃ octahedron, angles 80 to 98°]", "Sc2": "2 N at 2.35 Å, 1 S at 2.56 Å, 3 Se (1 at 2.67 and 2 at 2.84 Å) and 7 Sc at 3.04 to 3.58 Å [ScN₂SSe₃ octahedron, angles 78 to 99°]", "N": "6 Sc (2 at 2.26 and 4 at 2.35 Å)", "Se1": "6 Sc (2 at 2.67 and 4 at 2.68 Å)", "Se2": "6 Sc (4 at 2.84 and 2 at 2.93 Å)", "S": "6 Sc (4 at 2.54 and 2 at 2.56 Å)"}, "lowest_mixture_of_other_formulas": [{"formula": "Sc2SeS", "space_group": "P6_3/mmc", "share_of_atoms": 0.5, "formation_energy_eV_per_atom": -2.017, "structure_is_by_analogy": true}, {"formula": "ScN", "space_group": "Fm-3m", "share_of_atoms": 0.25, "formation_energy_eV_per_atom": -2.18, "structure_is_from": "the Materials Project"}, {"formula": "ScSe", "space_group": "P6_3/mmc", "share_of_atoms": 0.25, "formation_energy_eV_per_atom": -1.836, "structure_is_by_analogy": true}], "energy_above_that_mixture_meV_per_atom": 101}, "structure": {"cell": {"a": 6.301, "b": 3.584, "c": 6.467, "beta": 108.63}, "sites": [["Sc", "2m", 0.2301, 0, 0.794], ["Sc", "2n", 0.2089, 0.5, 0.1998], ["N", "1a", 0, 0, 0], ["Se", "1f", 0, 0.5, 0.5], ["Se", "1g", 0.5, 0, 0.5], ["S", "1e", 0.5, 0.5, 0]], "relaxed_in": "r²SCAN", "before_relaxation": {"source": "a calculated one from the Alexandria database", "space_group": "P2/m", "cell": {"a": 6.314, "b": 3.593, "c": 6.503, "beta": 108.52}, "sites": [["Sc", "2m", 0.2309, 0, 0.7949], ["Sc", "2n", 0.2091, 0.5, 0.1997], ["N", "1a", 0, 0, 0], ["Se", "1f", 0, 0.5, 0.5], ["Se", "1g", 0.5, 0, 0.5], ["S", "1e", 0.5, 0.5, 0]]}}, "notes_on_the_results": {"notes": ["Through its 1 N, 3 Se and 2 S, Sc1 shares edges with 12 Sc, and corners with 6 Sc (Sc–N/S/Se–Sc 180°). Through its 2 N, 3 Se and 1 S, Sc2 shares edges with 12 Sc, and corners with 6 Sc (Sc–N/S/Se–Sc 180°).", "The formation energy is relative to hcp Sc (ferromagnetic in r²SCAN, unlike the real metal; the moments lower that metal by about 40 meV per Sc atom), N₂ molecules, trigonal Se and orthorhombic S₈.", "The ScSe in the mixture lies 33 meV per atom below a measured form, which is in space group Fm-3m (COD 1537916).", "No lower state came from starting with parallel spins."]}, "run_times": {"relaxation_and_ground_state": ["The learned potential PET-MAD, first guess at the structure, which DFT may not use (8 atoms): 10 s on 4 vCPUs (AMD EPYC).", "r²SCAN single point, 4 runs (8 atoms): from 11 s (240 k-points, light settings) to 18 s (240 k-points, spin-polarised, light settings) on 4 vCPUs (AMD EPYC), summing to 55 s.", "r²SCAN single point (8 atoms, 616 k-points): 9 s on 16 vCPUs (AMD EPYC).", "r²SCAN relaxation (8 atoms, 294 k-points, 5 steps): 11 s on 16 vCPUs (AMD EPYC).", "r²SCAN single point with band energies (8 atoms, 336 k-points, bands at 446 k-points): 18 s on 16 vCPUs (AMD EPYC).", "Together these used 14 vCPU-minutes."]}}